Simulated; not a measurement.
{"formula": "La4ThP5", "space_group": "I4/m", "property": "electric field gradients and quadrupole couplings", "method": {"name": "r²SCAN+rVV10", "program": "dft", "known_error": "In our tests on 74 crystals, 83 quadrupole couplings of various elements lay typically 10% from the measured ones, and within 25% four times in five, though small ones can be far off."}, "notes": ["The gradients are for atoms at rest. Vzz is the tensor's principal value of largest size. A coupling is the size of eQVzz/h, for the isotope's tabulated quadrupole moment Q (Stone, IAEA, INDC(NDS)-0833, 2021). A site's number counts its element's sites in the structure's order.", "Spin–orbit coupling is left out, which can move the gradients at and beside Th. In our tests it moved some heavy elements' by next to nothing, and Bi's in Bi₂Se₃ by over half.", "We haven't compared a gradient at Th with measurement, so the known error doesn't cover it."], "caution": "Some of these results are doubtful; see the notes after them.", "values": {"sites": {"La": {"Vzz_1e21_V_per_m2": 1.85, "asymmetry": 0.15, "Vzz_axis": "at right angles to c (towards a neighbouring P)", "isotope": "139La", "quadrupole_coupling_size_MHz": 9.2, "highest_NQR_line_MHz": 1.97}, "Th": {"Vzz_1e21_V_per_m2": 9.75, "asymmetry": 0.0, "isotope": "229Th", "quadrupole_coupling_size_MHz": 733, "highest_NQR_line_MHz": 220}, "P1": {"Vzz_1e21_V_per_m2": -0.04, "asymmetry": 0.0}, "P2": {"Vzz_1e21_V_per_m2": -0.25, "asymmetry": 0.1}}}, "structure": {"cell": {"a": 9.492, "c": 5.998}, "sites": [["La", "8h", 0.1992, 0.4011, 0], ["Th", "2a", 0, 0, 0], ["P", "2b", 0, 0, 0.5], ["P", "8h", 0.0975, 0.7072, 0]], "relaxed_in": "r²SCAN+rVV10", "starting_structure": "a calculated one from the Alexandria database"}, "ground_state": {"method": "r²SCAN+rVV10", "program": "dft", "energy_above_hull_meV_per_atom": 3, "magnetic_order": "none"}, "notes_on_the_results": {"notes": ["At Th, P1 and P2, a coarser mesh of k-points may change the gradient by up to a quarter, or by 0.04 × 10²¹ V/m² where it is small."]}, "run_times": {"this_property": ["r²SCAN+rVV10 single point with electric field gradients, 2 runs (10 atoms): 11 s (768 k-points) and 22 s (1,440 k-points) on 16 vCPUs (Intel Xeon)."]}}